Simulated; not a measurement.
{"formula": "Nb3SeBr7", "space_group": "P3m1", "property": "one free layer's structure and bands, and the energy to peel it off the crystal", "method": {"name": "r²SCAN+rVV10", "program": "dft", "known_error": "In our tests its exfoliation energies lay within the wide scatter of measurements for three crystals and 35% under the one measurement for a fourth, the gaps of 11 monolayers were on average a fifth narrower than tunnelling spectra give on a substrate (which itself narrows them), and the ionisation energies of three dichalcogenides were within 0.15 eV of the usual values on a substrate, so that with the narrow gaps their affinities came out 0.4 to 0.6 eV too large, while wide-gap BN's ionisation energy was 1.5 eV too small."}, "notes": ["The layer is polar, so its ionisation energies and affinities are for its lower face and then its upper one, by the heights in its structure.", "The layer's values leave out spin–orbit coupling.", "The shortest contact between the crystal's layers is Se–Br.", "The layer was relaxed with about 14 Å of vacuum between its images, keeping its symmetry, and wasn't tested for distortions or unstable vibrations. Its cell is converged to about 0.3% by its stress, with any steps made between relaxations in fixed cells.", "The space group and the ground state are the bulk crystal's, as are the sizes of the errors in the later notes, though their warnings about the method hold for the layer too."], "caution": "Some of these results are doubtful; see the notes after them.", "values": {"exfoliation_energy_meV_per_Å2": 17.0, "exfoliation_energy_meV_per_atom": 68, "layer_band_gap_eV": 0.96, "layer_gap_is_direct": true, "layer_valence_top_at": "M", "layer_conduction_bottom_at": "M", "layer_ionisation_energy_eV": [5.97, 5.22], "layer_electron_affinity_eV": [5.0, 4.25], "layer_step_in_vacuum_level_eV": 0.75, "layer_magnetic_order": "none", "layer_thickness_between_outermost_nuclei_Å": 3.59, "layer_strain_when_freed_percent": 0.0, "layer_spacing_in_the_crystal_Å": 6.43, "shortest_contact_between_layers_Å": 3.55}, "structure": {"free_layer": {"layer_group_in_its_standard_setting": "p3m1", "cell": {"a": 7.137, "b": 7.137, "gamma": 120.0}, "columns": ["element", "x", "y", "height_Å"], "atoms": [["Nb", 0.2711, 0.1355, 0.089], ["Nb", 0.8645, 0.1355, 0.089], ["Nb", 0.8645, 0.7289, 0.089], ["Se", 0.0, 0.0, -1.797], ["Br", 0.0039, 0.5019, -1.324], ["Br", 0.4981, 0.5019, -1.324], ["Br", 0.4981, 0.9961, -1.324], ["Br", 0.6667, 0.3333, 1.51], ["Br", 0.1682, 0.3365, 1.797], ["Br", 0.1682, 0.8318, 1.797], ["Br", 0.6635, 0.8318, 1.797]], "relaxed_in": "r²SCAN+rVV10"}, "bulk_crystal": {"cell": {"a": 7.137, "c": 6.431}, "sites": [["Nb", "3d", 0.1356, 0.8644, 0], ["Se", "1a", 0, 0, 0.2918], ["Br", "1b", "1/3", "2/3", 0.7791], ["Br", "3d", 0.5013, 0.4987, 0.2234], ["Br", "3d", 0.8308, 0.1692, 0.738]], "relaxed_in": "r²SCAN+rVV10", "starting_structure": "a calculated one, made by putting other elements into a structure from the Materials Project or the Crystallography Open Database and relaxing it with the learned potential PET-OMat"}}, "ground_state": {"method": "r²SCAN+rVV10", "program": "dft", "energy_above_hull_meV_per_atom": 0, "magnetic_order": "none"}, "notes_on_the_results": {"notes": ["Where the edges lie is less sure than the gap, since other valleys may come close.", "The layer's gap in HSE06 isn't given, since that is set up only for a layer with a gap of its own whose two faces' vacuum levels differ by under 0.5 eV.", "The remaining notes are on the crystal's structure and ground state.", "At its size, the gap in r²SCAN+rVV10 is typically 20 to 40% too narrow, by our tests, and can be under half the real one."]}, "run_times": {"this_property": ["r²SCAN+rVV10 single point, 6 runs (11 atoms): from 13 s (25 k-points, cell with vacuum) to 44 s (150 k-points) on 4 vCPUs (Intel Xeon), summing to 2.5 min.", "r²SCAN+rVV10 single point, 3 runs (11 atoms, 150 k-points): 13 to 22 s each on 16 vCPUs (Intel Xeon), summing to 54 s.", "r²SCAN+rVV10 relaxation in a fixed cell (11 atoms, 25 k-points, cell with vacuum, 5 steps): 10 s on 16 vCPUs (Intel Xeon).", "r²SCAN+rVV10 single point with band energies, 2 runs (11 atoms, 25 k-points, cell with vacuum): 9 s (bands at 14 k-points) and 19 s (bands at 34 k-points) on 16 vCPUs (Intel Xeon).", "Together these used 34 vCPU-minutes."]}}